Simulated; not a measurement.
{"formula": "Ca3AuZn3", "space_group": "C2/m", "property": "relaxed structure and formation energy", "method": {"name": "r²SCAN", "program": "dft", "known_error": "On alloys and other crystals with few anions or none in our tests, it missed measured formation enthalpies by 0.05 eV per atom and volumes by 1.5% on average. Its competing phases and elements may have used any of our builds. Put on one zero, their energies agreed within 0.13 meV per atom in nine of ten, but about one magnetic run in fifty ended in another state."}, "notes": ["A learned potential took the relaxation's first steps, and DFT finished it. No distortion of lower symmetry was looked for, except any that an order of spins or orbitals brings, so the crystal may be unstable against one.", "The values with spin–orbit coupling rest on a further run, with no atom moved. All the others leave it out.", "The hull is built from a list of measured and predicted phases of these elements, in the same method. Most of those were relaxed by a learned potential and then loosely by DFT, which in a few left the potential's cell as it was.", "In our tests the cohesive energies of 22 transition metals missed by 0.4 eV per atom on average, and a compound carries its elements' errors in proportion.", "The states at the Fermi level are averaged over about 0.1 eV.", "A label such as Ca1 counts that element's sites, in the structure's order.", "The formation energy is relative to fcc Ca, fcc Au and hcp Zn.", "Our list of phases has no other structure of this formula, so none was compared."], "values": {"formation_energy_eV_per_atom": -0.42, "energy_above_hull_meV_per_atom": 51, "cohesive_energy_eV_per_atom": 2.43, "band_gap_eV": 0.0, "states_at_fermi_level_per_eV_per_atom": 0.65, "unenhanced_sommerfeld_coefficient_mJ_per_K2_per_mol_of_atoms": 1.52, "density_g_per_cm3": 5.06, "volume_Å3_per_atom": 24.05, "magnetic_order": "none", "formation_energy_with_spin_orbit_eV_per_atom": -0.428, "band_gap_with_spin_orbit_eV": 0.0, "states_at_fermi_level_with_spin_orbit_per_eV_per_atom": 0.63, "dimensions_of_bonding": 3, "is_polar": false, "nearest_neighbours_Å": {"Zn–Zn": 2.54, "Au–Zn": 2.61, "Ca–Zn": 3.09}, "neighbours": {"Ca1": "7 Zn at 3.09 to 3.39 Å, 4 Au (2 at 3.12, 1 at 3.17 and 1 at 3.47 Å) and 4 Ca (1 at 3.75, 1 at 3.76 and 2 at 3.86 Å)", "Ca2": "7 Zn (2 at 3.10, 1 at 3.19 and 4 at 3.23 Å) and 6 Ca at 3.82 to 3.88 Å", "Ca3": "6 Zn at 3.10 to 3.28 Å, 2 Au at 3.20 Å and 6 Ca (1 at 3.75, 4 at 3.86 and 1 at 3.88 Å)", "Au": "4 Zn (2 at 2.61, 1 at 2.65 and 1 at 2.87 Å) and 6 Ca at 3.12 to 3.47 Å", "Zn1": "3 Au (2 at 2.61 and 1 at 2.87 Å), 1 Zn at 2.73 Å and 6 Ca at 3.09 to 3.39 Å", "Zn2": "2 Zn at 2.54 and 2.57 Å (119° apart) and 7 Ca at 3.10 to 3.28 Å", "Zn3": "1 Zn at 2.54 Å, 1 Au at 2.65 Å (Zn–Zn–Au 119°) and 7 Ca (2 at 3.10, 1 at 3.19 and 4 at 3.23 Å)"}, "shortest_distances_of_other_pairs_Å": {"Au–Au": 3.98}, "lowest_mixture_of_other_formulas": [{"formula": "CaZn2", "space_group": "Imma", "share_of_atoms": 0.643, "formation_energy_eV_per_atom": -0.318, "structure_is_from": "the Materials Project"}, {"formula": "Ca3Au2", "space_group": "R-3", "share_of_atoms": 0.357, "formation_energy_eV_per_atom": -0.747, "structure_is_by_analogy": true}], "energy_above_that_mixture_meV_per_atom": 51}, "structure": {"cell": {"a": 10.804, "b": 4.355, "c": 15.101, "beta": 108.64}, "sites": [["Ca", "4i", 0.0365, 0, 0.3863], ["Ca", "4i", 0.1098, 0, 0.9228], ["Ca", "4i", 0.2525, 0, 0.2353], ["Au", "4i", 0.2564, 0, 0.6116], ["Zn", "4i", 0.3672, 0, 0.4626], ["Zn", "4i", 0.405, 0, 0.9229], ["Zn", "4i", 0.4543, 0, 0.7695]], "relaxed_in": "r²SCAN", "before_relaxation": {"source": "a calculated one from the Alexandria database", "space_group": "C2/m", "cell": {"a": 10.909, "b": 4.476, "c": 14.94, "beta": 109.01}, "sites": [["Ca", "4i", 0.0381, 0, 0.3861], ["Ca", "4i", 0.1097, 0, 0.9229], ["Ca", "4i", 0.2503, 0, 0.234], ["Au", "4i", 0.2542, 0, 0.611], ["Zn", "4i", 0.37, 0, 0.4615], ["Zn", "4i", 0.4015, 0, 0.9231], ["Zn", "4i", 0.4595, 0, 0.7695]]}}, "notes_on_the_results": {"notes": ["No lower state came from starting with parallel or opposed spins."]}, "run_times": {"relaxation_and_ground_state": ["The learned potential PET-MAD, first guess at the structure, which DFT may not use (14 atoms): 10 s on 4 vCPUs (Intel Xeon).", "r²SCAN single point, 2 runs (14 atoms): 27 s (120 k-points, light settings) and 52 s (36 k-points, spin-polarised) on 4 vCPUs (Intel Xeon).", "r²SCAN single point, 10 runs (14 atoms): from 15 s to 48 s (both of those: 120 k-points, spin-polarised, light settings) on 16 vCPUs, summing to 4.4 min.", "r²SCAN relaxation, 2 runs (14 atoms): 22 s (120 k-points, 6 steps) and 35 s (288 k-points, 4 steps) on 16 vCPUs (Intel Xeon).", "r²SCAN single point with band energies (14 atoms, 144 k-points, bands at 232 k-points): 47 s on 16 vCPUs (Intel Xeon).", "r²SCAN single point with density of states (14 atoms, 98 k-points, 784-point k-mesh for the density of states): 20 s on 16 vCPUs (Intel Xeon).", "r²SCAN+SOC single point with density of states (14 atoms, 98 k-points, 784-point k-mesh for the density of states): 1.8 min on 16 vCPUs (Intel Xeon).", "Together these used 2.3 vCPU-hours."]}}